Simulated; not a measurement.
{"formula": "Na2Ti2Sb2O", "space_group": "I4/mmm", "property": "plasma frequency and Fermi velocity", "method": {"name": "r²SCAN", "program": "The DFT code and BoltzTraP2 26.3.1", "known_error": "In our tests on 28 metals, its plasma frequencies missed the measured ones by 13% in the median and were mostly too high, most of all in the magnets Fe and FeSn, at 1.7 and 2.6 times the measured."}, "notes": ["BoltzTraP2 interpolated the bands from 1513 irreducible k-points. The sums over the Fermi surface are at 300 K, without spin–orbit coupling, averaged over magnetic domains. The plasma frequency is Drude's, unscreened. All electrons are taken to have one mean free path λ, which isn't calculated. Correlations that make electrons heavier are left out.", "These are the figures of the magnetic order that is given, and can change much with that order.", "The remaining notes are on the crystal's structure and ground state.", "r²SCAN can give a metal moments that are too large, or that the real one lacks, and can choose the wrong order."], "caution": "Some of these results are doubtful; see the notes after them.", "structure": {"cell": {"a": 4.163, "c": 16.538}, "sites": [["Na", "4e", 0, 0, 0.1811], ["Ti", "4c", 0, 0.5, 0], ["Sb", "4e", 0, 0, 0.3786], ["O", "2a", 0, 0, 0]], "relaxed_in": "r²SCAN", "starting_structure": "a measured one from the Crystallography Open Database"}, "values": {"plasma_frequency_eV": 0.64, "rms_fermi_velocity_1e5_m_per_s": 2.7, "resistivity_times_mean_free_path_1e-16_ohm_m2": 379, "lowest_plasma_frequency_eV": 0.2, "highest_plasma_frequency_eV": 0.77, "resistivity_times_mean_free_path_along_best_axis_1e-16_ohm_m2": 271, "resistivity_times_mean_free_path_along_worst_axis_1e-16_ohm_m2": null}, "ground_state": {"method": "r²SCAN", "program": "dft", "energy_above_hull_meV_per_atom": 0, "magnetic_order": "antiferromagnetic"}, "notes_on_the_results": {"notes": ["The plasma frequency is 0.77 eV in the ab plane and 0.20 along c, with a root mean square of 0.64. On their own k-mesh, these sums have 0.044 states per eV and atom at the Fermi level.", "The resistivity times λ is 271 × 10⁻¹⁶ Ω m² in the ab plane and 1900 along c, with a harmonic mean of 379. A product of over 999 isn't given as a value, since it is only rough, and the k-mesh's noise can make it far too low.", "In this method it has few carriers, whose number rests on a slight overlap of the bands, so these figures are only rough.", "The remaining notes are on the crystal's structure and ground state.", "In its magnetic order, a distortion strains the crystal by up to 0.9% and shifts atoms by up to 0.06 Å, which is averaged out in the structure that is given. Before that averaging, half of Ti has 2 O at 2.05 and 2.08 Å and half has 2 O at 2.10 Å.", "The ground state's bands, in r²SCAN, touch or overlap only slightly, and that functional can close a real gap.", "The search for the ground state also went on from the structure and moments of another calculation of this crystal, which had ended lower than its usual starts, and whose times aren't counted here. That calculation began from its own structure, in space group I4/mmm, which may have been a measured one."]}, "run_times": {"this_property": ["r²SCAN single point with band energies (14 atoms, 288 k-points, bands at 86 k-points, spin-polarised): 1.8 min on 4 vCPUs (Intel Xeon).", "r²SCAN single point with band energies, 7 runs (14 atoms, 288 k-points, spin-polarised): from 79 s (bands at 320 k-points) to 2.7 min (bands at 557 k-points) on 16 vCPUs (Intel Xeon), summing to 15 min.", "BoltzTraP2, band interpolation and Boltzmann transport, 4 runs (14 atoms, 8 bands): from 5 s (86 irreducible k-points) to 16 s (1,513 irreducible k-points) on 4 vCPUs, summing to 31 s.", "Together these used 4.1 vCPU-hours."]}}